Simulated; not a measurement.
{"formula": "Bi4CrS7", "space_group": "C2/m", "property": "dielectric response", "method": {"name": "r²SCAN+U (U = 1 eV on Cr) finite displacements for the vibrations and the Born charges, by forces and Berry phases, and PBEsol+U (U = 2.8 eV on Cr) perturbation theory for the electronic permittivity, at 0 K, in its magnetic order", "program": "dft", "known_error": "In our tests on magnetic insulators, nearly all with a U, PBEsol's electronic permittivity on its own structures was typically 17% above the measured one (17 crystals, whose mean errors ran from 5 to 40%), and in CrN, where it stood in as it does here, both permittivities were about 35% above those of one measured film."}, "notes": ["HSE06, or a U, can also open a gap in a crystal that is really a metal, and an insulator's response then doesn't apply to it.", "The remaining notes are on the crystal's structure and ground state.", "r²SCAN can give a metal moments that are too large, or that the real one lacks, and can choose the wrong order."], "caution": "Some of these results are doubtful; see the notes after them.", "structure": {"cell": {"a": 12.795, "b": 3.982, "c": 11.932, "beta": 104.35}, "sites": [["Bi", "4i", 0.1202, 0, 0.4232], ["Bi", "4i", 0.3169, 0, 0.1583], ["Cr", "2a", 0, 0, 0], ["S", "2d", 0, 0.5, 0.5], ["S", "4i", 0.0323, 0, 0.8092], ["S", "4i", 0.2537, 0, 0.6394], ["S", "4i", 0.3548, 0, 0.9523]], "relaxed_in": "r²SCAN", "starting_structure": "a guess, made by putting other elements into another crystal's structure, and relaxing or resizing it with learned potentials"}, "values": {"static_permittivity": null, "electronic_permittivity": null, "ionic_permittivity": null, "refractive_index": null, "principal_refractive_indices": null, "birefringence": null, "reflectance_below_the_gap": null, "electronic_polarisability_Å3_per_formula_unit": null, "static_permittivity_tensor": null, "electronic_permittivity_tensor": null, "born_charges_e": null, "infrared_active_frequencies_cm-1": null, "permittivity_that_each_adds": null, "other_optical_frequencies_cm-1": null, "highest_polar_longitudinal_frequency_cm-1": null}, "ground_state": {"method": "r²SCAN", "program": "dft", "energy_above_hull_meV_per_atom": 55, "magnetic_order": "ferromagnetic", "kind_of_order_is_decided_in_this_method": false}, "notes_on_the_results": {"notes": ["In r²SCAN the gap is under 0.3 eV, so the crystal was relaxed again in r²SCAN+U, with a U of 1 eV on Cr. These results are for that crystal, and the structure that is given is the one from which it began. The new cell is 0.5% larger, and its gap on the k-mesh is 0.34 eV.", "The numbers that follow are only as calculated, and are too unsure to count as results. In PBEsol+U the least direct gap is only 0.23 eV, under our limit of 0.3 eV, below which the response to a field may not be converged.", "Perturbation theory here doesn't take r²SCAN with spin, so the electronic permittivity is PBEsol+U's, on the same structure. HSE06 gave no electronic permittivity. The response to a field didn't converge with the k-points of our usual mesh, and no finer one was run. So PBEsol stood in for HSE06, with a U of 2.8 eV on Cr. In our tests PBEsol+U's value was 8 to 34% above HSE06's in seven magnets, and 81% in one with a narrow gap, so it doesn't compare well with another crystal's in HSE06.", "Electronic permittivity ε∞, with the ions held: 17.64 along b, and from 11.07 to 14.78 in the plane of a and c, with a mean of 14.50. Well below the gap and above the vibrations, the mean gives a refractive index of 3.807, and the birefringence is 0.873.", "Born charges in e, as means over directions, with their range over an element's sites: Bi +4.76 to +5.77, Cr +2.01, S −4.20 to −2.83.", "The static permittivity is too unsure to count as a result. A vibration at Γ is imaginary, at 23i cm⁻¹, so in r²SCAN+U the crystal would distort, unless zero-point motion or heat holds it. The ions' response holds only at a minimum. Moving the atoms along the vibration at 23i cm⁻¹ would lower the space group to P-1. As calculated, the static permittivity would be 180 along b, and from 29.5 to 59.8 in the plane of a and c, with a mean of 89.8.", "Optical vibrations at Γ, without the longitudinal shift, run from 23i to 321 cm⁻¹, and number 33. The lowest optical vibration's kinetic energy is 91% Bi, and the highest one's 54% S and 44% Cr. With the field that a long polar wave brings, the highest frequency in any direction is 331 cm⁻¹.", "By site, the lowest vibration's kinetic energy is 91% Bi2.", "The crystal has no gap in r²SCAN, and a separate run found one of 0.76 eV in HSE06. Spin–orbit coupling, which is left out, may narrow or close this gap. In our tests on 266 insulators with bismuth, it took 0.45 eV off the gap in the median, and up to 1.7.", "A comparison in PBEsol, with a U of 2.8 eV on Cr, on the crystal relaxed again, gave no result. In PBEsol+U the least direct gap is only 0.21 eV, under our limit of 0.3 eV, below which the response to a field may not be converged. That relaxation, and any run in PBEsol with phonons or Berry phases, count in this record's times, but not in its values.", "The remaining notes are on the crystal's structure and ground state.", "The magnetic order is undecided, since the lowest states are too close to rank with confidence.", "The ground state's bands, in r²SCAN, touch or overlap only slightly, and that functional can close a real gap."]}, "run_times": {"this_property": ["r²SCAN+U single point, 4 runs (12 atoms, spin-polarised): from 12 s (25 k-points, light settings) to 18 s (36 k-points) on 4 vCPUs (Intel Xeon), summing to 59 s.", "r²SCAN+U single point, 2 runs (12 atoms, spin-polarised): 15 s (150 k-points) and 33 s (192 k-points) on 16 vCPUs (Intel Xeon).", "r²SCAN+U search for the lowest filling of the orbitals, 2 runs (12 atoms, 15 k-points, spin-polarised, light settings): 13 to 14 s each on 4 vCPUs (Intel Xeon).", "r²SCAN+U relaxation (12 atoms, 80 k-points, spin-polarised, 6 steps): 30 s on 16 vCPUs (Intel Xeon).", "r²SCAN+U single point with band energies, 3 runs (12 atoms, 150 k-points, spin-polarised): from 16 s (bands at 24 k-points) to 21 s (bands at 141 k-points) on 16 vCPUs, summing to 53 s.", "r²SCAN+U finite-difference Γ-point phonons with their ground state, 2 runs (12 atoms, spin-polarised): 10 min (150 k-points) and 24 min (540 k-points) on 16 vCPUs (Intel Xeon).", "r²SCAN+U single point with Berry-phase polarisation, 25 runs (12 atoms, 400 k-points, spin-polarised): 29 s to 2.8 min each on 16 vCPUs, summing to 37 min.", "HSE06 single point (12 atoms, 36 k-points, spin-polarised): 3.5 min on 16 vCPUs (Intel Xeon).", "HSE06 DFPT permittivity and Born charges with their ground state (12 atoms, 36 k-points, spin-polarised): 48 min on 32 vCPUs (Intel Xeon).", "PBEsol+U single point, 6 runs (12 atoms, spin-polarised): from 6 s (25 k-points, light settings) to 16 s (36 k-points) on 4 vCPUs (Intel Xeon), summing to 61 s.", "PBEsol+U single point, 3 runs (12 atoms, spin-polarised): from 13 s (192 k-points) to 18 s (150 k-points) on 16 vCPUs (Intel Xeon), summing to 48 s.", "PBEsol+U search for the lowest filling of the orbitals, 3 runs (12 atoms, 15 k-points, spin-polarised, light settings): 8 to 13 s each on 4 vCPUs (Intel Xeon), summing to 32 s.", "PBEsol+U single point with band energies, 8 runs (12 atoms, 150 k-points, spin-polarised): from 13 s (bands at 25 k-points) to 31 s (bands at 141 k-points) on 16 vCPUs (Intel Xeon), summing to 2.7 min.", "PBEsol+U DFPT permittivity and Born charges with their ground state (12 atoms, 150 k-points, further k-points of its own for the field's response, spin-polarised): 5.5 min on 16 vCPUs (Intel Xeon).", "PBEsol+U relaxation (12 atoms, 80 k-points, spin-polarised, 7 steps): 27 s on 16 vCPUs (Intel Xeon).", "Together these used 49 vCPU-hours."]}}